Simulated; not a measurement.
{"formula": "Ti2NbSn", "space_group": "Ama2", "property": "magnetic ordering temperature, exchange couplings and magnons", "method": {"name": "r²SCAN linear response, with a classical Monte Carlo", "program": "The DFT code and UppASD 6.0.2"}, "notes": ["The spins are turned slightly, with all the electrons free to relax, and the energy is mapped on E = −Σ J e·e over pairs of unit vectors, so a positive J favours parallel spins.", "The model leaves out anisotropy, which can hold a collinear order against a small gain.", "The Curie–Weiss temperature is much rougher than an ordering temperature, and can have the wrong sign where couplings compete.", "A coupling's neighbours are the number of such pairs that an atom of its first site has, on average.", "An element's sites are numbered as they come in the structure.", "The values leave out spin–orbit coupling.", "The remaining notes are on the crystal's structure and ground state.", "r²SCAN can give a metal moments that are too large, or that the real one lacks, and can choose the wrong order."], "caution": "Some of these results are doubtful; see the notes after them.", "structure": {"cell": {"a": 5.311, "b": 7.416, "c": 7.416}, "sites": [["Ti", "4a", 0, 0, 0], ["Ti", "4b", 0.25, 0.1293, 0.3862], ["Nb", "4b", 0.25, 0.3789, 0.1359], ["Sn", "4b", 0.25, 0.255, 0.7579]], "relaxed_in": "r²SCAN", "starting_structure": "a calculated one from the Open Quantum Materials Database"}, "values": {"curie_temperature_K": null, "mean_field_temperature_K": 255, "curie_weiss_temperature_K": 254, "model_keeps_the_order": false, "magnon_bandwidth_meV": null, "mean_spins_with_what_they_induce_μB": {"Ti1": 1.05, "Ti2": 0.55}, "chief_couplings": [{"pair": "Ti1–Ti1", "distance_Å": 2.66, "neighbours": 2, "J_meV": 23.8}, {"pair": "Ti1–Ti1", "distance_Å": 5.31, "neighbours": 2, "J_meV": -9.5}, {"pair": "Ti1–Ti1", "distance_Å": 5.88, "neighbours": 4, "J_meV": 6.4}, {"pair": "Ti1–Ti1", "distance_Å": 5.88, "neighbours": 4, "J_meV": -2.4}, {"pair": "Ti1–Ti2", "distance_Å": 3.17, "neighbours": 2, "J_meV": 2.2}, {"pair": "Ti1–Ti2", "distance_Å": 3.3, "neighbours": 2, "J_meV": 3.3}, {"pair": "Ti1–Ti2", "distance_Å": 4.84, "neighbours": 2, "J_meV": 4.0}, {"pair": "Ti1–Ti2", "distance_Å": 4.92, "neighbours": 2, "J_meV": 4.6}, {"pair": "Ti1–Ti2", "distance_Å": 4.92, "neighbours": 2, "J_meV": 1.5}, {"pair": "Ti2–Ti2", "distance_Å": 3.28, "neighbours": 2, "J_meV": 4.5}, {"pair": "Ti2–Ti2", "distance_Å": 5.24, "neighbours": 2, "J_meV": -3.0}, {"pair": "Ti2–Ti2", "distance_Å": 5.24, "neighbours": 2, "J_meV": 0.3}]}, "ground_state": {"method": "r²SCAN", "program": "dft", "energy_above_hull_meV_per_atom": 56, "magnetic_order": "ferromagnetic"}, "notes_on_the_results": {"notes": ["In this calculation it is a metal.", "All of one atom's couplings add up to: Ti1 +81.9, Ti2 +30.2 meV. The model fades them out between 12 and 24 Å, and each sum is of the faded ones, though the chief couplings are given whole.", "Cooled in UppASD, the model ends in a spiral or canted state, 0.10 meV per spin below this order. That gain is 0.3% of the cooled state's energy. In that state the Ti1–Ti2 pairs at 4.92 Å that are parallel in this order have a mean cosine of +0.82, and the Ti1–Ti1 pairs at 5.88 Å that are parallel in this order have a mean cosine of +0.84.", "In a classical Monte Carlo (UppASD) the cooled state orders at 144 K, against 255 K in mean field. Since that state isn't the collinear order that was calculated, only the mean-field figure, which is nearly the same for both, is given as a value. Moments this small change their size as they turn, which the model leaves out, so the temperatures may be wrong by a factor of two or more.", "The response is on a k-mesh of 686 points, with a smearing of 0.1 eV.", "A metal's distant couplings converge slowly. In our test on 142 metals of up to 16 atoms, by the force theorem, a k-mesh 1.5 times as fine, with the couplings faded out by 36 Å, changed the mean-field temperature by a median 1%. It changed those stiffnesses and magnon speeds that we would give as values by a median 3%, and one in ten by over 14%, and it reversed the order's stability against small turns in 9 of the metals.", "The remaining notes are on the crystal's structure and ground state.", "The crystal lies 56 meV per atom above another structure of this formula, one from OQMD in space group Cmcm."]}, "run_times": {"this_property": ["r²SCAN single point (8 atoms, 96 k-points, spin-polarised, light settings): 20 s on 4 vCPUs (Intel Xeon).", "r²SCAN single point with exchange couplings (8 atoms, 686 k-points, spin-polarised): 9.4 min on 16 vCPUs (Intel Xeon).", "UppASD, classical Heisenberg Monte Carlo temperature scan with the model's ground state (4 spins and 3,158 couplings per cell, supercells of some thousands of spins): 7.9 min on 4 vCPUs (AMD EPYC).", "Together these used 3.1 vCPU-hours."]}}